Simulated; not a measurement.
{"formula": "Ba7Fe(BO3)6", "space_group": "R-3", "property": "magnetic ground state among collinear orders", "method": {"name": "r²SCAN+U (U = 2.5 eV on Fe)", "program": "dft", "known_error": "On oxides and halides with a U in our tests, it told rightly whether a magnet has a net moment or is an antiferromagnet in 158 of 184, missed measured ordered moments by 0.3 μB on average, and gave an order to 10 of 11 that really have none. Its competing phases and elements may have used one too. Put on one zero, their energies agreed within 0.13 meV per atom in nine of ten, but about one magnetic run in fifty ended in another state."}, "notes": ["The moments are spins alone, and a site's is that within a sphere whose radius is about 0.4 of its atom's shortest bond.", "A label such as O1 counts that element's sites, in the structure's order.", "The polarisation is averaged over about 0.1 eV."], "caution": "Some of these results are doubtful; see the notes after them.", "structure": {"cell": {"a": 13.056, "c": 9.61}, "sites": [["Ba", "3a", 0, 0, 0], ["Ba", "18f", 0.0425, 0.471, 0.3013], ["Fe", "3b", 0, 0, 0.5], ["B", "18f", 0.059, 0.1914, 0.2531], ["O", "18f", 0.0072, 0.254, 0.2057], ["O", "18f", 0.0367, 0.1479, 0.3893], ["O", "18f", 0.0395, 0.8645, 0.1712]], "relaxed_in": "r²SCAN+U (U = 2.5 eV on Fe)", "starting_structure": "a guess, made by putting other elements into another crystal's structure, and relaxing or resizing it with learned potentials"}, "values": {"magnetic_order": "ferromagnetic", "kind_of_order_is_decided_in_this_method": false, "net_moment_μB_per_formula_unit": 4.0, "magnetisation_T": 0.099, "site_moments_μB": {"Fe": 4.02, "O1": -0.04, "O2": 0.04}, "spin_polarisation_at_fermi_level_percent": 99, "whole_band_gap_of_the_insulating_spin_eV": 2.61, "list_of_orders": [{"order": "parallel spins", "energy_meV_per_magnetic_atom": 0}, {"order": "spins opposed in all of the Fe–Fe pairs at 8.19 Å", "energy_meV_per_magnetic_atom": 4.5}, {"order": "spins opposed in 1/6 of the Fe–Fe pairs at 8.19 Å", "energy_meV_per_magnetic_atom": 10.1}, {"order": "spins opposed in 1/3 of the Fe–Fe pairs at 8.19 Å", "energy_meV_per_magnetic_atom": 19.4}]}, "ground_state": {"method": "r²SCAN+U", "program": "dft", "energy_above_hull_meV_per_atom": 5}, "notes_on_the_results": {"notes": ["By their coarse meshes of k-points, the list's energies can be several meV off.", "The magnetic order is undecided, since the lowest states are too close to rank with confidence. One of them has opposed spins and no net moment, and the values are for another.", "This is the lowest state found from eight collinear starts. The list's distances and energies, per Fe, are from rougher runs with fewer k-points, on the structure relaxed from parallel spins. The list leaves out further states, from +20 up.", "The Fe ions lie on a symmetry axis and, by a rough count from the net moment, may have their d level partly filled. Uniform strains that split it led to no clearly lower state, but no run started from a Jahn–Teller distortion that alternates from ion to ion. So r²SCAN+U could have missed a gap that needs such a distortion, or an order of the orbitals or charges.", "The electrons with a U may settle in several states, and this is the lowest that a search found in this cell.", "The ground state's Fermi level lies less than 0.1 eV below a gap of about 2.4 eV, with 1 hole between them for every 32 atoms. A functional without exact exchange, or a high symmetry, can spread out a carrier that the real crystal traps. It is a half-metal, with its gap in the minority spin.", "The crystal comes out as a metal with its U, which suits insulators: a U favours moments, and an order of charges or orbitals that would open a gap can be missed."]}}